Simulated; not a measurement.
{"material": "amorphous Ge₂₈Si₂₃Se₄₉", "nominal_atomic_percent": {"Ge": 28.0, "Se": 49.0, "Si": 23.0}, "how_its_cells_were_made": "A learned potential (a NEP) cooled 6 melts of about 100 atoms (starting temperature 1200 K) at 0.7 K/ps, under 0.3 GPa, and another, PET-MAD, annealed them. VASP, in r²SCAN+rVV10 without spin, then relaxed each glass's atoms and volume at 0 K. The melts were cooled under a load, which was chosen to bring six trial glasses near their measured densities. So fast a quench leaves more disorder than a real glass has, and the composition may really crystallise or unmix.", "cell": "Number 1 of 6. One cell's values scatter about the glass's.", "atoms_in_the_cell": {"Ge": 28, "Se": 49, "Si": 23}, "structure": {"method": "A learned potential's quench, last relaxed in r²SCAN+rVV10 by our DFT code.", "cubic_cell_side_angstrom": 13.902, "positions_angstrom": {"Ge": [[5.8, 13.4, 5.54], [5.09, 7.71, 2.27], [1.54, 3.5, 0.2], [3.43, 12.55, 11.93], [3.35, 11.58, 1.68], [2.35, 1.62, 10.3], [3.98, 10.44, 5.98], [4.15, 7.16, 6.78], [4.31, 5.73, 4.75], [6.71, 11.35, 8.34], [5.3, 9.34, 4.19], [5.54, 0.39, 0.99], [6.38, 5.89, 3.48], [0.27, 4.74, 7.63], [2.99, 7.44, 0.89], [2.68, 5.59, 7.98], [11.57, 6.42, 9.54], [12.1, 1.9, 2.4], [4.64, 1.41, 4.55], [4.59, 12.36, 7.46], [9.82, 9.51, 7.84], [0.27, 1.47, 3.82], [10.37, 1.77, 4.28], [2.51, 0.2, 3.8], [0.72, 2.81, 5.89], [4.79, 3.58, 5.89], [6.12, 11.67, 3.7], [2.19, 11.55, 4.65]], "Se": [[12.59, 7.0, 3.64], [4.38, 6.92, 12.76], [9.41, 13.33, 1.47], [7.98, 0.32, 6.04], [6.69, 4.52, 0.03], [2.2, 5.13, 3.71], [9.71, 10.38, 13.35], [8.06, 2.67, 3.07], [2.57, 8.87, 7.11], [8.97, 7.58, 4.44], [0.38, 5.44, 12.92], [12.87, 4.03, 1.72], [6.93, 8.72, 1.02], [13.14, 13.66, 9.12], [2.2, 6.63, 10.05], [13.26, 8.85, 0.56], [5.29, 10.17, 11.61], [13.72, 12.25, 1.39], [9.65, 5.81, 1.66], [6.23, 7.42, 8.08], [9.82, 5.59, 8.04], [9.68, 2.64, 13.47], [3.02, 0.2, 1.25], [8.41, 11.24, 4.18], [3.2, 3.41, 11.96], [13.21, 10.91, 11.56], [3.97, 3.48, 8.31], [10.7, 5.09, 11.42], [9.85, 2.11, 9.21], [1.38, 9.55, 3.49], [1.17, 0.21, 12.17], [10.42, 11.81, 7.51], [11.46, 10.49, 3.55], [10.83, 4.08, 4.95], [0.36, 11.51, 6.28], [12.73, 1.02, 5.95], [6.16, 0.88, 12.64], [2.48, 11.66, 9.79], [11.74, 8.49, 6.8], [2.57, 10.55, 13.37], [7.09, 4.39, 10.44], [5.97, 11.94, 1.21], [6.04, 1.07, 9.17], [7.1, 3.82, 6.61], [7.87, 7.62, 11.63], [0.38, 3.29, 9.73], [11.47, 13.75, 12.57], [2.17, 0.93, 6.82], [10.65, 9.1, 10.07]], "Si": [[7.57, 9.31, 5.04], [6.31, 3.27, 8.65], [6.09, 8.36, 12.87], [5.29, 4.4, 1.89], [9.53, 12.65, 13.18], [7.75, 13.3, 11.74], [8.26, 0.51, 9.66], [7.4, 9.28, 7.37], [9.32, 4.3, 9.82], [8.81, 9.66, 11.36], [3.04, 5.06, 1.5], [0.27, 10.74, 13.6], [1.52, 4.79, 11.14], [8.44, 12.89, 7.84], [7.12, 11.22, 10.72], [5.81, 2.2, 2.58], [11.09, 8.46, 4.61], [8.57, 3.86, 1.14], [10.86, 0.96, 0.55], [0.6, 12.56, 10.59], [0.3, 13.57, 7.12], [11.36, 5.16, 3.03], [13.4, 10.19, 2.41]]}}, "density": {"method": "The volume that VASP's r²SCAN+rVV10 gave after the learned potential's quench.", "known_error": "It was about 4% under the measured density in 32 chalcogenide glasses and films.", "g_per_cm3": 4.05}, "thermal_conductivity": {"method": "Calculated by the harmonic theory of Allen and Feldman, in r²SCAN+rVV10 without spin, by our plane-wave PAW DFT code. That relaxed the cell's atoms again at its volume, to 0.003 eV/Å, and found its force constants by perturbation theory, at 300 eV and Γ. They were interpolated to 4×4×4 wavevectors. The long-ranged forces of the Born charges are left out in this cell, where the filled and empty levels at that k-point, which may be a defect's, lie within 0.5 eV, and the levels there are smeared by 0.05 eV. A mode's diffusivity sums its couplings to the others by the heat flux, and we gave that sum's delta function a Gaussian's standard deviation of 0.49 meV, which is four spacings of the lower half of the modes. The modes have Bose–Einstein statistics, and the structure is frozen at every temperature. Anharmonicity, the long free paths of sound waves, any electrons' heat and a film's interfaces are left out.", "known_error": "It usually reads low, and it failed its check on changes. For about 35 chalcogenide glasses and films at room temperature, it gave a median of about 0.75 of the measured value, and 0.6 to 1.15 for eight in ten. Most bulk selenides read about 0.7, as did Ge₂Sb₂Te₅, the best-measured film, while one laboratory's films and two Te-rich glasses mostly read high. It followed the changes among bulk Ge–Ga–Se glasses, but among like tellurides it did worse than assuming none. Other temperatures are unchecked, and many such glasses soften or crystallise below 600 K.", "at_300_k_w_per_m_k": 0.186, "along_x_y_and_z_at_300_k_w_per_m_k": [0.143, 0.208, 0.209], "by_temperature_w_per_m_k": {"100 K": 0.163, "150 K": 0.176, "200 K": 0.181, "250 K": 0.185, "300 K": 0.186, "400 K": 0.188, "500 K": 0.189, "600 K": 0.19}}, "run_times": ["r²SCAN+rVV10 relaxation, perturbation theory and Allen–Feldman sums in our DFT code (100 atoms): 585 s on 16 vCPUs (AMD EPYC)."]}